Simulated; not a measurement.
{"formula": "Rb2LiPa2Se6", "space_group": "C2/m", "property": "band gap", "method": {"name": "HSE06, without phonons or spin–orbit coupling", "program": "dft", "known_error": "We have no test on such magnets, and in our tests on four magnetic dioxides of actinides HSE06 missed the measured gap by 0.3 eV on average."}, "notes": ["The least direct gap is taken within one spin.", "HSE06's band edges were sought on its k-mesh, at points where the ground state's bands lie at or near their edges, and where its own levels pointed to a narrower gap. So a place that symmetry doesn't fix is usually taken from those bands, and is only rough.", "HSE06 with spin–orbit coupling isn't set up here for magnets.", "Spin–orbit coupling, which is left out, splits a partly filled f shell, and may change this gap markedly.", "Coordinates of k are in the reciprocal axes of the conventional cell.", "The remaining notes are on the crystal's structure and ground state.", "Few compounds of Pa have been made, so a missing competing phase is likelier than usual.", "A partly filled 5f shell has several states in r²SCAN, and a calculation can end in one that is up to 0.1 eV per atom above the lowest, with another gap and another ranking of the magnetic orders.", "r²SCAN puts the filled 5f levels of protactinium too high and the empty ones too low, so the real gap may be much wider than r²SCAN's.", "The ground state's two gaps alone don't show whether spin–orbit coupling has inverted the bands.", "r²SCAN+rVV10 can choose the wrong magnetic order, or give one to a crystal that really has none."], "caution": "The crystal's structure or ground state is in some doubt; see the notes after the results.", "values": {"band_gap_eV": 1.03, "gap_type": "indirect", "valence_top_at": "zone-boundary point k = (0, 1, 0.5)", "conduction_bottom_at": "near k = (0, 0.67, 0.33)", "least_direct_gap_eV": 1.07, "least_direct_gap_at": "near k = (0, 0.67, 0.33)", "band_gap_with_spin_orbit_eV": null, "sizes_of_the_largest_moments_within_atomic_spheres_μB": {"Pa": 0.49}}, "structure": {"cell": {"a": 7.21, "b": 12.349, "c": 8.309, "beta": 105.26}, "sites": [["Rb", "4g", 0, 0.1616, 0], ["Li", "2c", 0, 0, 0.5], ["Pa", "4h", 0, 0.337, 0.5], ["Se", "4i", 0.2839, 0, 0.3021], ["Se", "8j", 0.2325, 0.1733, 0.6911]], "relaxed_in": "r²SCAN+rVV10", "starting_structure": "a calculated one from the Alexandria database"}, "ground_state": {"method": "r²SCAN+rVV10", "program": "dft", "energy_above_hull_meV_per_atom": 29, "band_gap_eV": 0.43, "band_gap_with_spin_orbit_eV": 0.28, "magnetic_order": "ferromagnetic", "kind_of_order_is_decided_in_this_method": false}, "notes_on_the_results": {"notes": ["At their nearest, the two edges' k-points lie 0.21 Å⁻¹ apart.", "Both edges belong to the majority spin.", "The remaining notes are on the crystal's structure and ground state.", "The ground state's moments on protactinium are the spins alone, without the orbital moments that spin–orbit coupling brings. The real moments on protactinium, and their order, may be quite different, or they may vanish.", "The magnetic order is undecided, since the lowest states are too close to rank with confidence."]}, "run_times": {"this_property": ["HSE06 single point with band energies, 2 runs (11 atoms, 3×3×3 k-mesh, bands at 8 k-points, spin-polarised): 6.0 to 7.6 min each on 16 vCPUs (Intel Xeon).", "PBEsol+U single point, 2 runs (11 atoms, 8 k-points, spin-polarised): 29 s each on 4 vCPUs (Intel Xeon).", "PBEsol+U search for the lowest filling of the orbitals (11 atoms, 8 k-points, spin-polarised, light settings): 65 s on 4 vCPUs (Intel Xeon).", "Together these used 3.8 vCPU-hours."]}}